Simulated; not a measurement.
{"formula": "CaScF5", "space_group": "Immm", "property": "electric field gradients and quadrupole couplings", "method": {"name": "r²SCAN", "program": "dft", "known_error": "In our tests on 74 crystals, 83 quadrupole couplings of various elements lay typically 10% from the measured ones, and within 25% four times in five, though small ones can be far off."}, "notes": ["The gradients are for atoms at rest. Vzz is the tensor's principal value of largest size. A coupling is the size of eQVzz/h, for the isotope's tabulated quadrupole moment Q (Stone, IAEA, INDC(NDS)-0833, 2021). A site's number counts its element's sites in the structure's order.", "The remaining notes are on the crystal's structure and ground state.", "The gap of a halide in r²SCAN is typically 25 to 35% too narrow, by our tests."], "values": {"sites": {"Ca": {"Vzz_1e21_V_per_m2": 5.45, "asymmetry": 0.79, "isotope": "43Ca", "quadrupole_coupling_size_MHz": 5.37, "highest_NQR_line_MHz": 1.08}, "Sc": {"Vzz_1e21_V_per_m2": -2.08, "asymmetry": 0.28, "Vzz_axis": "along c (towards a neighbouring F)", "isotope": "45Sc", "quadrupole_coupling_size_MHz": 11.1, "highest_NQR_line_MHz": 2.35}, "F1": {"Vzz_1e21_V_per_m2": 4.29, "asymmetry": 0.78}, "F2": {"Vzz_1e21_V_per_m2": -3.61, "asymmetry": 0.01}, "F3": {"Vzz_1e21_V_per_m2": 3.53, "asymmetry": 0.11}}}, "structure": {"cell": {"a": 3.984, "b": 6.712, "c": 8.342}, "sites": [["Ca", "2a", 0, 0, 0], ["Sc", "2c", 0.5, 0.5, 0], ["F", "2d", 0.5, 0, 0.5], ["F", "4h", 0, 0.3028, 0.5], ["F", "4i", 0, 0, 0.2619]], "relaxed_in": "r²SCAN", "starting_structure": "a calculated one from the Alexandria database"}, "ground_state": {"method": "r²SCAN", "program": "dft", "energy_above_hull_meV_per_atom": 56, "magnetic_order": "none"}, "run_times": {"this_property": ["r²SCAN single point with electric field gradients (7 atoms, 360 k-points): 8 s on 4 vCPUs (AMD EPYC)."]}}